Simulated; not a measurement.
{"formula": "MgAg3Al3", "space_group": "R-3", "property": "optical response and colour of a metal", "method": {"name": "r²SCAN", "program": "dft", "known_error": "In our tests on 21 metals, its reflectance near 633 nm missed the measured one by 4 percentage points in the median, but by 19 to 28 in copper, TiN and AuAl₂, and in an earlier test by 38 in VN."}, "notes": ["The spectrum is that of independent particles, without local fields or spin–orbit coupling. The free electrons' damping isn't calculated, but taken as 0.1 eV. The transitions between bands are smeared by 0.1 eV, and their lifetimes, which would smooth peaks and dips, are left out.", "A reflectance is a flat surface's at normal incidence, and the colour is that of its mirror reflection in daylight. They and ε are means over polarisations. The film is free-standing and has that mean ε, and the sunlight is AM1.5G. The sphere is far smaller than the wavelength, and a value for a range is a mean over photon energy.", "r²SCAN puts the filled d bands of Ag too high, so any transitions from them begin too low, in a true metal by some tenths of an eV.", "The lowest plasmon is taken as the first energy at which ε₁ rises through zero with an ε₂ under 2, or under 5 if that zero is sharp. The strongest peak of energy loss can lie far higher. Over 8 eV ε₁ often grazes zero, so the plasmon can be many eV wide, and another zero could have counted. Its energy hasn't been tested against measurement."], "values": {"unscreened_plasma_energy_of_free_electrons_eV": 5.51, "least_unscreened_plasma_energy_over_polarisations_eV": 5.3, "polarisation_of_plasmon_and_onset": "along c", "lowest_plasmon_eV": 11.48, "interband_onset_eV": null, "reflectance_percent": {"450 nm": 63, "550 nm": 50, "633 nm": 45, "650 nm": 45}, "permittivity_at_633_nm": {"ε1": 6.2, "ε2": 16}, "interband_ε2": {"0.5 eV": 41, "0.75 eV": 15, "1 eV": 15, "1.25 eV": 11, "1.5 eV": 10, "2 eV": 16, "3 eV": 18, "5 eV": 3.3}, "colour_CIELAB": {"L*": 76, "a*": 0, "b*": -11, "C*": 11}, "sunlight_absorbed_by_an_opaque_piece_percent": 39, "daylight_through_a_10_nm_film_percent": 22, "width_of_hyperbolic_range_eV": 0.0, "absorption_of_a_small_sphere_in_water_um2_per_um3": {"400 to 700 nm": 11, "700 to 1350 nm": 8.6}, "mean_interband_ε2_from_800_to_2500_nm": 16}, "structure": {"cell": {"a": 7.628, "c": 15.736}, "sites": [["Mg", "6c", 0, 0, 0.169], ["Ag", "18f", 0.0017, 0.3152, 0.5501], ["Al", "18f", -0.0007, 0.668, 0.9544]], "relaxed_in": "r²SCAN", "starting_structure": "a calculated one from the Alexandria database"}, "ground_state": {"method": "r²SCAN", "program": "dft", "energy_above_hull_meV_per_atom": 50, "magnetic_order": "none"}, "notes_on_the_results": {"notes": ["The free electrons' plasma energy is 5.51 eV (5.3 across c and 5.9 along c). The plasmon is given for light polarised along c, where the crystal conducts best. That polarisation's ε₁ first rises through zero at 1.53 eV, but with an ε₂ of 7.4 that is too damped to count as a plasmon. The lowest zero that is sharp, or has little loss, is the plasmon at 11.48 eV.", "Up to 8 eV, the mean ε₂ of the transitions between bands has a local peak of 29 at 2.6 eV. For light polarised along c, the ε₂ of the transitions between bands is already over 1 at 0.3 eV, the lowest energy that is looked at, so no onset is given. A clear window, in which it stays under 1 just above the plasmon, is looked for only where the plasmon lies under 5 eV.", "Between 0.5 and 5 eV, a small sphere of it in water absorbs with its most prominent peak at 1.47 eV, where its cross-section for each volume is 15 μm² per μm³ and ε is −3.0 + 7.1i for the polarisation that absorbs most. By 5 eV that cross-section has risen further, to 149. The sphere's plasmon needs ε₁ near −3.5 and a small ε₂.", "From 1.53 eV to 1.64 eV, ε₁ is negative for one polarisation and positive for another. But to count as hyperbolic it has to be larger in size than ε₂ in both, and no such range is 0.05 eV wide. Within that stretch it comes nearest at 1.55 eV, where ε is −1.8 + 13i across c and 1.3 + 7.6i along c."]}, "run_times": {"this_property": ["r²SCAN single point with independent-particle optics (14 atoms, 324 k-points, 155 bands, k·p interpolation between the k-points): 63 s on 16 vCPUs (Intel Xeon)."]}}